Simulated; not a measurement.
{"step": "cyclo[CCHCHCHCHCH]* → cyclo[CCCHCHCHCH]* + H*", "face": "Rh(111)", "about": "Part of a network of reactions for the thermal atomic layer deposition of Rh on itself. The slab was cut from the crystal at rev-vdW-DF2's lattice (a = 3.811 Å), and is 6.6 Å thick, with its lowest 50% of atoms held. In rev-vdW-DF2's tests of this slab with Cl, CO and an adatom, a finer k-mesh than the energies' moved an energy of adsorption by up to 0.01 eV (0.6%), a wider cell (where the site was the same) by 0.04 eV (2.1%), and more held layers by 0.06 eV (3.0%), where the percentages are of those energies' mean size. The clean slab has no moment in rev-vdW-DF2, but r²SCAN+rVV10 has a magnetic state that is 3 meV an atom lower, which isn't used.", "method": "Plane-wave PAW DFT in our DFT code. rev-vdW-DF2 made the structures and vibrations, from starts that learned potentials proposed, and r²SCAN+rVV10, optB88-vdW and RPBE are single points on those structures. optB88-vdW is close kin to rev-vdW-DF2, so their agreement shows little, and RPBE has no dispersion, so it binds large fragments too weakly. A star marks what is adsorbed. Each fragment is alone in its cell on a clean face, where a film that grows is crowded and rough. Energies are electronic, with no zero-point energy unless they say so. The slab is Rh64, with its lowest 32 atoms held, in a cell of 1.01 nm² by 25 Å, with a dipole correction. Its k-mesh is 2×2 shifted for structures and 3×3 shifted for energies, which are extrapolated from a Gaussian smearing of 0.2 eV. Each energy had a search for lower electronic states. rev-vdW-DF2's also tested for a magnet, and the other methods have spin only where it found one. Wavenumbers are with the slab held still, so by the reduced mass the stretch of a bond to one of its atoms is too low, by up to about half where that atom is much the lighter. Reactants and products are each at their lowest found, and apart, from runs that aren't among those timed here. Atoms count as bonded within 1.22 times the sum of their covalent radii plus 0.1 Å, and hollows of different stacking aren't told apart.", "search": "The learned potential PET-MAD began 18 scans and 40 guesses with the bonds half made, and refined the lowest, which it also tried at 24 other places. Another learned potential climbed from 32 copies of the lowest tops. DFT tried 1 of the lowest paths, and a lower one may exist. Moves between sites and conformers are taken to be faster than the step. One calculator jumped between all these structures, which is the likely cause of any warning on its trajectory's energy.", "known_errors": ["Against 15 barriers of small molecules on Ru, Rh, Ir and NiAl, derived from measurements (three are those of functionals that match molecular beams, one of them RPBE), the mean absolute error was 0.41 eV (46% of the mean size) in rev-vdW-DF2, 0.50 (55%) in r²SCAN+rVV10, 0.35 (39%) in optB88-vdW and 0.16 (18%) in RPBE. On average rev-vdW-DF2 put the 7 from the gas 0.56 eV (77%) too low, the 5 splittings on the surface 0.29 eV (31%) too low and the 3 recombinations 0.28 eV (22%) too high. In rev-vdW-DF2, 29 differences between them of over 0.2 eV (0.87 on average) were 58% off, and 86% had the right sign. So rev-vdW-DF2 missed our pass mark (0.2 eV and 25%, with differences under 50% off and 85% right in sign). RPBE met it. Trends between faces are barely tested. No measured case had a halogen, a precursor or a large ligand, or was on Mo or a silicide.", "A random 162 steps were searched again on PET-MAD alone, about three times as hard and from another seed. In rev-vdW-DF2 its top was over 0.1 eV lower (about 14% of a typical barrier) in 24, and that much higher in 11. Only 10 of the lower ones were converged saddles that lead to the products, and those were at most 0.5 eV lower.", "As a test of the program alone, VASP made r²SCAN+rVV10 single points on the same structures for 1099 steps of smaller fragments without spin. Its barriers differed from our DFT code's by a mean 0.004 eV (0.6% of their mean size), and by at most 0.03."], "outcome": "The top is a saddle that was converged on DFT's forces, with a negative curvature along its mode. DFT relaxations from its two sides gave the structures before and after it. Those could stop at 0.05 eV/Å, so either may be a shelf and no true minimum.", "top_above_the_reactants_eV": {"rev-vdW-DF2": 1.03, "r²SCAN+rVV10": 1.14, "optB88-vdW": 0.94, "RPBE": 0.56, "range": "0.58 eV, 63% of their mean size (0.20 eV without RPBE)"}, "reaction_energy_eV": {"rev-vdW-DF2": 0.38, "r²SCAN+rVV10": 0.47, "optB88-vdW": 0.28, "RPBE": -0.12, "range": "0.59 eV, 189% of their mean size (0.19 eV without RPBE)", "signs": "differ, but only by RPBE's"}, "rates": {"about": "By transition-state theory, at kT/h over the highest in free energy of the top and the two sides, with no tunnelling, diffusion or count of equivalent paths. Where two fragments meet, a constant is per site, and is to be multiplied by both coverages. The adsorbate's atoms vibrate harmonically on a rigid slab, with imaginary modes and those under 50 cm⁻¹ raised to that, which understates the entropy of what is loosely bound.", "°C": [200, 300, 400], "forward": {"rev-vdW-DF2_zero_point_change_to_the_top_eV": -0.12, "rev-vdW-DF2_prefactor_over_the_top_at_300_°C_per_s": "6.5e+13", "log10_rate_constant_per_s": {"rev-vdW-DF2": [4.0, 5.8, 7.1], "r²SCAN+rVV10": [2.8, 4.8, 6.2], "optB88-vdW": [5.0, 6.6, 7.8], "RPBE": [9.0, 9.9, 10.6], "range": [6.2, 5.1, 4.4], "range_without_RPBE": [2.2, 1.8, 1.6]}}, "backward": {"rev-vdW-DF2_zero_point_change_to_the_top_eV": -0.01, "rev-vdW-DF2_prefactor_over_the_top_at_300_°C_per_s": "8.0e+12", "log10_rate_constant_per_s": {"rev-vdW-DF2": [6.0, 7.3, 8.1], "r²SCAN+rVV10": [5.7, 7.0, 7.9], "optB88-vdW": [6.0, 7.2, 8.1], "RPBE": [5.6, 7.0, 7.9], "range": [0.4, 0.3, 0.2], "range_without_RPBE": [0.3, 0.3, 0.2]}}}, "in_rev-vdW-DF2": {"apart": {"cyclo[CCHCHCHCHCH]*": "C to 3 Rh; C to 1 Rh (×5)", "cyclo[CCCHCHCHCH]*": "C to 2 Rh (×2)", "H*": "H to 3 Rh"}, "along_the_path": {"before": {"eV_against_the_top_on_the_structures_mesh": -1.03, "parting_C2–H3_Å": 1.09, "bonded": "C to 3 Rh; C to 1 Rh (×5)"}, "top": {"eV_against_the_top_on_the_structures_mesh": 0.0, "parting_C2–H3_Å": 1.47, "bonded": "C to 2 Rh (×2); H to 1 Rh"}, "after": {"eV_against_the_top_on_the_structures_mesh": -0.57, "parting_C2–H3_Å": 2.71, "bonded": "C to 2 Rh (×2); H to 2 Rh"}}, "at_the_top": {"bonds_to_the_slab_Å": {"C1–Rh(s)": [2.02, 2.23], "C2–Rh(s)": [2.08, 2.3], "H3–Rh(s)": [1.62]}, "own_bonds_Å": {"C1–C2": 1.43, "C2–C4": 1.43, "C4–C6": 1.39, "C6–C8": 1.41, "C1–C10": 1.42, "C8–C10": 1.39}, "bader_charge_e": -0.22, "bader_charges_e": {"C1": -0.19, "C2": -0.19, "C4": -0.01, "C6": -0.01, "C8": -0.01, "C10": -0.02}, "work_function_eV": {"clean": 5.43, "with_it": 4.63}, "d_band_centre_of_the_bonded_atoms_when_clean_eV": -1.77, "largest_move_of_a_slab_atom_Å": 0.14, "wavenumbers_cm-1": "640i 69 85 118 199 216 290 394 439 554 624 630 672 707 818 914 944 956 970 1008 1095 1149 1185 1288 1371 1372 1482 1525 1868 3046 3073 3086 3099", "structure_Å": "C1 0.00 0.00 1.71; C2 1.43 -0.04 1.81; H3 2.05 -1.37 1.72; C4 2.08 0.58 2.92; H5 3.16 0.52 3.02; C6 1.31 1.20 3.89; H7 1.80 1.68 4.74; C8 -0.10 1.21 3.81; H9 -0.68 1.70 4.59; C10 -0.76 0.62 2.73; H11 -1.85 0.62 2.69; Rh(s) -0.61 -1.02 0.08; Rh(s) 0.78 1.31 0.07; Rh(s) 2.16 -1.02 0.13"}}, "run_times": ["a search for a fragment's poses with the learned potential PET-MAD (75 atoms): 464 s on 16 vCPUs (AMD EPYC).", "a search for a step's saddles with the learned potential PET-MAD (75 atoms): 1,140 s on 16 vCPUs (AMD EPYC).", "rev-vdW-DF2 search for a saddle and its ends in our DFT code, with the learned potential PET-MAD choosing the steps (75 atoms): 640 s on 16 vCPUs (AMD EPYC).", "rev-vdW-DF2 relaxation of a slab in our DFT code (64 atoms): 27 s on 16 vCPUs (AMD EPYC).", "rev-vdW-DF2 single point on a slab in our DFT code, with a search for lower electronic states, 3 runs (64 to 75 atoms): 18 to 387 s each on 16 vCPUs (AMD EPYC).", "r²SCAN+rVV10 single point on a slab in our DFT code, with a search for lower electronic states, 2 runs (64 to 75 atoms): 101 to 205 s each on 16 vCPUs (AMD EPYC).", "optB88-vdW single point on a slab in our DFT code, with a search for lower electronic states, 2 runs (64 to 75 atoms): 40 to 65 s each on 16 vCPUs (AMD EPYC).", "RPBE single point on a slab in our DFT code, with a search for lower electronic states, 2 runs (64 to 75 atoms): 29 to 60 s each on 16 vCPUs (AMD EPYC).", "searches for saddles and their ends with a learned potential, and not DFT (75 atoms): 22 s on one shared H100.", "rev-vdW-DF2 force constants of an adsorbate by finite differences in our DFT code, 2 runs (75 atoms): 642 to 815 s each on 16 vCPUs (AMD EPYC)."]}